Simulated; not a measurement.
{"subject": "Diffusion of Ru along the coincidence interface of Ir(111) with Ta-terminated WC-type TaN(0001)", "series": ["Solutes and the host's own atoms diffusing along the coincidence interface of Ir(111) with Ta-terminated WC-type TaN(0001), in which the moving element changes", "Diffusion of Ru along interfaces of Ir (fcc), in which the liner or cap changes"], "method": "Plane-wave PAW r²SCAN, at a cutoff of 570 eV, with no spin–orbit coupling, zero-point energy, tunnelling or entropy. The periodic cell has 187 sites and one defect, 10.9 Å from its images. Its size is fixed, as are the atoms at its second interface, 13.4 Å away through the Ir and 10.9 Å on the other side. The perfect crystal's cell has 108 sites, and meshes that are about as dense. A learned potential proposed the defect's forms and the hops between them, some of several atoms at once, from 4.5 Å into the Ir, where heights are negative, to 1.0 Å beyond the interface. The guest wasn't tried on the sites of the TaN or inside that, where it may lie lower. An optimiser of ours then relaxed on r²SCAN's forces the forms that might be lowest, and the forms and saddles of the lowest routes, aiming at 0.03 eV/Å, on 4 k-points and with a Gaussian smearing of 0.25 eV. Those runs had no spin. It passed by those of the host's hops that the potential, corrected by the case's DFT results, put about 0.3 eV or more under their route's top. Hops in which atoms pass from site to site in a ring round the cell were left out. Each relaxed hop was traced from end to end, in steps that move no atom by more than about 1 Å, so a short one may have no points but its ends and its top. No frequencies were calculated. Each energy is a single point on 25 k-points, with a search for lower electronic states, extrapolated from a smearing of 0.15 eV. There the program solves a few k-points and interpolates to the rest, and the search's trials take a coarser mesh. The other methods are such single points on r²SCAN's deciding structures, on 25 k-points, scaled to their own volume of Ir: PBEsol (480 eV, lengths × 0.9959) and RPBE (480 eV, lengths × 1.011). Lengths, charges and moments are r²SCAN's. A route is a chain of hops that carries Ru on without end, at least partly along the named direction, and its migration barrier is its highest point over that defect's lowest form. A guest and its vacancy or extra atom travel together, within about half the cell's width, so routes on which they part are left out. Each activation energy counts from the lowest state in its own cell, so where the interface binds the mover it can have a higher one than the crystal and still carry more. An activation energy adds the cost of forming that defect from the lowest state of Ru in the same cell, with the host's atoms taken from or given to the perfect crystal.", "known_errors": "In random cases without a gap, a second search, twice as hard and on another potential, changed the easiest direction's value by 0.03 eV on average (2% of the mean value), and by over 0.1 eV in 4 of 32, and the other direction's by 0.02 eV on average (1% of the mean value), and by over 0.1 eV in 3 of 32. In tests, mostly of metals' grain boundaries, a new search in a cell of about twice the area changed the easiest direction's value by 0.15 eV on average (8% of the mean value), and by over 0.1 eV in 7 of 12, and the other direction's by 0.13 eV on average (6% of the mean value), and by over 0.1 eV in 3 of 11. One ordered boundary or interface at 0 K isn't a real one, which is more disordered and has many routes.", "lab_check": "This sort missed its lab check, of activation energies along wires' interfaces. Differences between liners or caps were off by 0.39 eV, or 128% of their measured size. Real liners and caps are often amorphous, and ours are crystals.", "clean_interface": {"method": "r²SCAN", "surface_cells_of_wire_and_partner": [16, 13], "angle_between_their_shortest_lattice_vectors_deg": 13.9, "wire_strain_percent": 0, "partner_principal_strains_percent": [2.7, 2.7], "wire_thickness_A": 13.4, "partner_thickness_A": 10.9, "wire_atoms_in_a_full_layer": 16, "wire_atoms_added_at_the_interface": 0, "wires_outer_layers": [{"atoms": 16, "spacing_from_the_partners_first_layer_A": 2.27}], "pairs_across_the_interface": {"Ir-N": {"shortest_A": 3.61}, "Ir-Ta": {"shortest_A": 2.5, "within_3.73_A": {"pairs_per_nm2": 52.7, "mean_A": 3.01}}}, "work_of_separation_J_m2": 6.1, "work_of_parting_one_layer_within_the_wire_J_m2": 3.76, "found_by": "learned potentials' searches over translations and the number of the wire's atoms, with the lowest forms relaxed in r²SCAN. The orientation and termination were chosen, and the interface was kept sharp."}, "doubts": ["Some of these results are doubtful; see the notes after them."], "in_the_perfect_crystal": [{"defect": "Ru on a site", "searched": {"PET-MAD": {"starts": 5, "forms": 1}, "r²SCAN": {"forms": 1}}, "forms": [{"form": "A", "Ru": {"neighbours_A": {"Ir": [2.71, 2.71, 2.71, 2.71, 2.71, 2.71, 2.71, 2.71, 2.71, 2.71, 2.71, 2.71]}, "next_atom_beyond_those_A": 3.84, "Voronoi_volume_A3": 14.0, "from_the_nearest_Ir_site_A": 0.0, "Bader_charge_e": 0.38}, "over_the_lowest_form_eV": {"r²SCAN": 0.0}}], "lowest_form_over_the_lowest_state_of_Ru_here_eV": {"r²SCAN": 0.0, "PBEsol": 0.0, "RPBE": 0.0}}, {"defect": "Ru in place of Ir, with one Ir vacancy", "searched": {"PET-MAD": {"starts": 20, "forms": 5, "paths": 9}, "r²SCAN": {"forms": 5, "paths": 2}}, "forms": [{"form": "A", "Ru": {"neighbours_A": {"Ir": [2.7, 2.7, 2.7, 2.7, 2.71, 2.71, 2.72, 2.72, 2.72, 2.72, 2.73, 2.73]}, "next_atom_beyond_those_A": 3.83, "Voronoi_volume_A3": 14.1, "from_the_nearest_Ir_site_A": 0.02, "Bader_charge_e": 0.4}, "emptiest_Ir_site_before_it_was_emptied": {"neighbours_A": {"Ir": [2.72, 2.72, 2.72, 2.72, 2.72, 2.72, 2.72, 2.72, 2.72, 2.72, 2.72, 2.72]}, "next_atom_beyond_those_A": 3.84, "Voronoi_volume_A3": 14.2}, "nearest_atom_to_that_site_now_A": 2.68, "Ru_to_that_A": 5.42, "over_the_lowest_form_eV": {"r²SCAN": 0.0}}, {"form": "B", "Ru": {"neighbours_A": {"Ir": [2.71, 2.71, 2.71, 2.71, 2.71, 2.71, 2.71, 2.71, 2.71, 2.71, 2.73, 2.73]}, "next_atom_beyond_those_A": 3.84, "Voronoi_volume_A3": 14.1, "from_the_nearest_Ir_site_A": 0.0, "Bader_charge_e": 0.38}, "emptiest_Ir_site_before_it_was_emptied": {"neighbours_A": {"Ir": [2.72, 2.72, 2.72, 2.72, 2.72, 2.72, 2.72, 2.72, 2.72, 2.72, 2.72, 2.72]}, "next_atom_beyond_those_A": 3.84, "Voronoi_volume_A3": 14.2}, "nearest_atom_to_that_site_now_A": 2.68, "Ru_to_that_A": 6.08, "over_the_lowest_form_eV": {"r²SCAN": 0.03}}, {"form": "C", "Ru": {"neighbours_A": {"Ir": [2.67, 2.68, 2.68, 2.68, 2.69, 2.69, 2.7, 2.72, 2.72, 2.72, 2.72]}, "next_atom_beyond_those_A": 3.8, "Voronoi_volume_A3": 14.9, "from_the_nearest_Ir_site_A": 0.02, "Bader_charge_e": 0.39}, "emptiest_Ir_site_before_it_was_emptied": {"neighbours_A": {"Ir": [2.72, 2.72, 2.72, 2.72, 2.72, 2.72, 2.72, 2.72, 2.72, 2.72, 2.72, 2.72]}, "next_atom_beyond_those_A": 3.84, "Voronoi_volume_A3": 14.2}, "nearest_atom_to_that_site_now_A": 2.67, "Ru_to_that_A": 2.7, "over_the_lowest_form_eV": {"r²SCAN": 0.14}}], "lowest_form_over_the_lowest_state_of_Ru_here_eV": {"r²SCAN": 1.66, "PBEsol": 1.9, "RPBE": 1.57}, "main_hops": [{"hop": 1, "between_forms": ["C", "C"], "atoms_that_move_A": [["Ru", 2.68]], "Ru_at_the_top": {"neighbours_A": {"Ir": [2.47, 2.47, 2.47, 2.47, 2.92, 2.92, 2.93, 2.93]}, "next_atom_beyond_those_A": 3.58, "Voronoi_volume_A3": 17.6, "Bader_charge_e": 0.53, "moment_muB": 1.6}, "top_over_its_two_ends_eV": {"r²SCAN": [2.61, 2.61]}, "top_over_the_lowest_form_eV": {"r²SCAN": 2.76}}], "lowest_route_in_any_direction": {"hops_in_a_repeat": 4, "repeat_A": 2.72, "highest_hop": 1, "migration_barrier_eV": {"r²SCAN": 2.76, "PBEsol": 3.0, "RPBE": 2.68}}}, {"defect": "Ru as an interstitial, or on a site beside an interstitial Ir atom", "not_calculated": "The learned potential put this defect's forms, and any routes that it found, over 1 eV above another's."}], "at_the_interface": [{"defect": "Ru on a site", "searched": {"PET-MAD": {"starts": 28, "forms": 12}, "r²SCAN": {"forms": 7}}, "forms": [{"form": "A", "Ru": {"height_A": -3.46, "neighbours_A": {"Ir": [2.65, 2.65, 2.69, 2.69, 2.69, 2.7, 2.7, 2.7, 2.73, 2.73, 2.75, 2.76]}, "next_atom_beyond_those_A": 3.79, "Voronoi_volume_A3": 13.9, "from_the_nearest_Ir_site_A": 0.0, "Bader_charge_e": 0.36}, "over_the_lowest_form_eV": {"r²SCAN": 0.0}}, {"form": "B", "Ru": {"height_A": -3.38, "neighbours_A": {"Ir": [2.67, 2.69, 2.7, 2.71, 2.71, 2.71, 2.72, 2.72, 2.74, 2.75, 2.78, 2.86]}, "next_atom_beyond_those_A": 3.81, "Voronoi_volume_A3": 14.4, "from_the_nearest_Ir_site_A": 0.01, "Bader_charge_e": 0.36}, "over_the_lowest_form_eV": {"r²SCAN": 0.04}}], "lowest_form_over_the_lowest_state_of_Ru_here_eV": {"r²SCAN": 0.0, "PBEsol": 0.0, "RPBE": 0.0}}, {"defect": "Ru in place of Ir, with one Ir vacancy", "searched": {"PET-MAD": {"starts": 292, "forms": 269, "paths": 361}, "r²SCAN": {"forms": 31, "paths": 10, "further_tops_looked_at": 8}}, "forms": [{"form": "A", "Ru": {"height_A": -3.42, "neighbours_A": {"Ir": [2.64, 2.66, 2.67, 2.69, 2.7, 2.7, 2.71, 2.72, 2.72, 2.73, 2.74, 2.76]}, "next_atom_beyond_those_A": 3.77, "Voronoi_volume_A3": 14.0, "from_the_nearest_Ir_site_A": 0.1, "Bader_charge_e": 0.36}, "emptiest_Ir_site_before_it_was_emptied": {"height_A": -1.29, "neighbours_A": {"Ta": [2.5], "Ir": [2.66, 2.66, 2.66, 2.69, 2.69, 2.7, 2.71, 2.74, 2.76]}, "next_atom_beyond_those_A": 3.48, "Voronoi_volume_A3": 14.7}, "nearest_atom_to_that_site_now_A": 2.29, "Ru_to_that_A": 3.76, "over_the_lowest_form_eV": {"r²SCAN": 0.0}}, {"form": "B", "Ru": {"height_A": -3.44, "neighbours_A": {"Ir": [2.63, 2.66, 2.67, 2.67, 2.68, 2.69, 2.7, 2.7, 2.71, 2.72, 2.75]}, "next_atom_beyond_those_A": 3.78, "Voronoi_volume_A3": 14.7, "from_the_nearest_Ir_site_A": 0.08, "Bader_charge_e": 0.37}, "emptiest_Ir_site_before_it_was_emptied": {"height_A": -1.29, "neighbours_A": {"Ta": [2.5], "Ir": [2.66, 2.66, 2.66, 2.69, 2.69, 2.7, 2.71, 2.74, 2.76]}, "next_atom_beyond_those_A": 3.48, "Voronoi_volume_A3": 14.7}, "nearest_atom_to_that_site_now_A": 2.29, "Ru_to_that_A": 2.72, "over_the_lowest_form_eV": {"r²SCAN": 0.07}}, {"form": "C", "Ru": {"height_A": -1.16, "neighbours_A": {"Ir": [2.56, 2.66, 2.68, 2.69, 2.71, 2.71, 2.72, 2.92], "Ta": [2.71, 2.76, 3.14]}, "next_atom_beyond_those_A": 3.8, "Voronoi_volume_A3": 15.5, "from_the_nearest_Ir_site_A": 0.12, "Bader_charge_e": -0.07}, "emptiest_Ir_site_before_it_was_emptied": {"height_A": -1.16, "neighbours_A": {"Ta": [2.52, 3.09, 3.21], "Ir": [2.65, 2.66, 2.72, 2.73, 2.74, 2.77, 2.77, 2.78, 2.82]}, "next_atom_beyond_those_A": 3.81, "Voronoi_volume_A3": 15.0}, "nearest_atom_to_that_site_now_A": 1.92, "Ru_to_that_A": 2.87, "host_atoms_well_off_their_sites": 1, "over_the_lowest_form_eV": {"r²SCAN": 0.77}}, {"form": "D", "Ru": {"height_A": -1.14, "neighbours_A": {"Ta": [2.49, 3.1, 3.19], "Ir": [2.62, 2.62, 2.66, 2.68, 2.69, 2.75, 2.81, 2.84]}, "next_atom_beyond_those_A": 3.77, "Voronoi_volume_A3": 15.7, "from_the_nearest_Ir_site_A": 0.04, "Bader_charge_e": -0.06}, "emptiest_Ir_site_before_it_was_emptied": {"height_A": -1.1, "neighbours_A": {"Ir": [2.63, 2.69, 2.69, 2.73, 2.76, 2.77, 2.78, 2.81, 2.9], "Ta": [2.71, 2.72, 3.11]}, "next_atom_beyond_those_A": 3.87, "Voronoi_volume_A3": 14.9}, "nearest_atom_to_that_site_now_A": 2.52, "Ru_to_that_A": 2.79, "over_the_lowest_form_eV": {"r²SCAN": 1.19}}], "lowest_form_over_the_lowest_state_of_Ru_here_eV": {"r²SCAN": 1.14, "PBEsol": 1.27, "RPBE": 1.09}, "main_hops": [{"hop": 1, "between_forms": ["D", "C"], "atoms_that_move_A": [["Ru", 2.88]], "Ru_at_the_top": {"height_A": -0.94, "neighbours_A": {"Ir": [2.41, 2.52, 2.68, 2.95, 2.97, 3.04], "Ta": [2.5, 2.72]}, "next_atom_beyond_those_A": 3.1, "Voronoi_volume_A3": 17.0, "Bader_charge_e": -0.18}, "top_over_its_two_ends_eV": {"r²SCAN": [1.19, 1.61]}, "top_over_the_lowest_form_eV": {"r²SCAN": 2.38}}, {"hop": 2, "between_forms": ["one that isn't listed", "one that isn't listed"], "atoms_that_move_A": [["Ir", 2.37]], "Ir_at_the_top": {"height_A": -0.93, "neighbours_A": {"Ta": [2.58, 2.59], "Ir": [2.59, 2.65, 2.7]}, "next_atom_beyond_those_A": 3.04, "Voronoi_volume_A3": 18.4, "Bader_charge_e": -0.65, "moment_muB": -0.0}, "top_over_the_lowest_form_eV": {"r²SCAN": 2.38}}], "lowest_route_along_[-101]": {"hops_in_a_repeat": 28, "repeat_A": {"[-101]": 10.87, "[1-21]": 0.0}, "highest_hop": 2, "migration_barrier_eV": {"r²SCAN": 2.38, "PBEsol": 2.58, "RPBE": 2.19}}, "lowest_route_along_[1-21]": {"hops_in_a_repeat": 28, "repeat_A": {"[-101]": 5.44, "[1-21]": 9.42}, "highest_hop": 2, "migration_barrier_eV": {"r²SCAN": 2.38, "PBEsol": 2.58, "RPBE": 2.19}}}, {"defect": "Ru as an interstitial, or on a site beside an interstitial Ir atom", "not_calculated": "The learned potential put this defect's forms, and any routes that it found, over 1 eV above another's."}], "result": {"in the perfect crystal": {"carried_in_r²SCAN_by": "Ru in place of Ir, with one Ir vacancy", "activation_energy_eV": {"r²SCAN": 4.42, "PBEsol": 4.9, "RPBE": 4.26}}, "along [-101]": {"carried_in_r²SCAN_by": "Ru in place of Ir, with one Ir vacancy", "activation_energy_eV": {"r²SCAN": 3.51, "PBEsol": 3.86, "RPBE": 3.29}}, "along [1-21]": {"carried_in_r²SCAN_by": "Ru in place of Ir, with one Ir vacancy", "activation_energy_eV": {"r²SCAN": 3.51, "PBEsol": 3.86, "RPBE": 3.29}}, "segregation_energy_eV_negative_if_bound": {"r²SCAN": 0.05, "PBEsol": 0.04, "RPBE": 0.05}, "easiest_top_over_the_lowest_state_in_the_perfect_crystal_eV": {"r²SCAN": 3.57, "PBEsol": 3.9, "RPBE": 3.33}, "easiest_direction_less_the_perfect_crystal_eV": {"r²SCAN": -0.91, "PBEsol": -1.05, "RPBE": -0.97}, "agreement": "The methods agree on the sign. In r²SCAN, PBEsol and RPBE the activation energy is lower along the interface. They span 0.14 eV, or 13% of the largest.", "with_the_segregation_energy_counted": {"about": "That difference plus the segregation energy is the change in the activation energy of the flux of Ru, while it's dilute and in equilibrium with the perfect crystal. A strongly bound one soon fills its sites, and then gains less.", "easiest_direction_less_the_perfect_crystal_eV": {"r²SCAN": -0.85, "PBEsol": -1.0, "RPBE": -0.93}, "agreement": "The methods agree on the sign. In r²SCAN, PBEsol and RPBE that flux has a lower activation energy along the interface. They span 0.15 eV, or 15% of the largest."}, "log10_rates": {"about": "The common logarithm of (kT/h) exp(−E/kT), per second, with that activation energy as E. The prefactor is assumed, and entropies and correlation are left out, so it may be off by a few powers of ten.", "at_100_C": {"easiest direction": {"r²SCAN": -34.5, "PBEsol": -39.2, "RPBE": -31.5, "spread": 7.7}, "perfect crystal": {"r²SCAN": -46.8, "PBEsol": -53.3, "RPBE": -44.6, "spread": 8.7}}, "at_400_C": {"easiest direction": {"r²SCAN": -13.1, "PBEsol": -15.8, "RPBE": -11.5, "spread": 4.3}, "perfect crystal": {"r²SCAN": -19.9, "PBEsol": -23.5, "RPBE": -18.7, "spread": 4.8}}}}, "structures": {"of": "Ru in place of Ir, with one Ir vacancy, at the interface, relaxed in r²SCAN", "cell_A": [[10.8748, 0.0, 0.0], [-5.4374, 9.4178, 0.0], [-5.4374, 3.1393, 24.319]], "interface_at_z_A": 12.16, "symbols": "N N N N N N N N N N N N N Ta Ta Ta Ta Ta Ta Ta Ta Ta Ta Ta Ta Ta Ir Ir Ir Ir Ir Ir Ir Ir Ir Ir Ir Ir Ir Ir Ir Ir Ta Ta Ta Ta Ta Ta Ta Ta Ta Ta Ta Ta Ta N N N N N N N N N N N N N Ta Ta Ta Ta Ta Ta Ta Ta Ta Ta Ta Ta Ta N N N N N N N N N N N N N Ta Ta Ta Ta Ta Ta Ta Ta Ta Ta Ta Ta Ta Ir Ir Ir Ir Ir Ir Ir Ir Ir Ir Ir Ir Ir Ir Ir Ir Ir Ir Ir Ir Ir Ir Ir Ir Ir Ir Ir Ir Ir Ir Ir Ir Ir Ir Ir Ir Ir Ir Ir Ir Ir Ir Ir Ir Ir Ir Ir Ir Ir Ir Ir Ir Ir Ir Ir Ir Ir Ir Ir Ir Ir Ir Ir Ir Ir Ir Ir Ir Ir Ir Ir Ir Ir Ir Ir Ir Ir Ir Ru", "lowest_form_A": [[-4.27, 4.31, 20.46], [-6.35, 6.48, 20.42], [3.69, 3.58, 20.42], [2.5, 8.65, 20.42], [1.63, 5.77, 20.4], [0.8, 2.9, 20.42], [0.4, 10.81, 20.46], [-0.44, 7.93, 20.42], [-1.3, 5.08, 20.42], [-7.56, 11.61, 20.46], [-2.55, 10.1, 20.45], [-3.4, 7.22, 20.45], [-5.48, 9.41, 20.45], [-2.58, 3.98, 21.91], [-4.75, 5.97, 21.91], [5.28, 3.02, 21.91], [-6.69, 8.13, 21.9], [3.24, 5.23, 21.88], [-3.04, 11.8, 21.9], [-8.69, 10.31, 21.91], [1.29, 7.44, 21.88], [0.36, 4.65, 21.88], [-5.88, 11.2, 21.91], [-0.79, 9.56, 21.91], [-1.69, 6.8, 21.9], [-3.81, 8.91, 21.89], [-5.08, 3.49, 24.31], [-6.48, 5.9, 24.12], [-8.05, 8.19, 24.1], [-9.35, 10.52, 24.31], [-2.43, 3.3, 24.31], [-3.69, 5.77, 24.18], [-5.12, 8.14, 24.12], [-6.58, 10.38, 24.18], [0.36, 3.32, 24.12], [-1.06, 5.6, 24.1], [-2.48, 8.16, 24.12], [-3.82, 10.44, 24.12], [3.12, 3.53, 24.1], [1.63, 5.77, 24.04], [0.14, 8.1, 24.12], [-1.15, 10.58, 24.18], [-2.57, 3.84, 13.1], [-4.73, 5.9, 13.28], [5.34, 2.97, 13.28], [4.21, 8.08, 13.3], [3.24, 5.2, 13.32], [2.43, 2.35, 13.29], [2.21, 10.25, 13.29], [1.29, 7.42, 13.32], [0.34, 4.63, 13.3], [-0.41, 1.73, 13.29], [-0.8, 9.54, 13.28], [-1.72, 6.74, 13.28], [-3.8, 8.88, 13.28], [-4.22, 4.26, 14.68], [4.54, 6.44, 14.77], [3.72, 3.54, 14.76], [2.51, 8.61, 14.78], [1.63, 5.74, 14.79], [0.81, 2.87, 14.77], [0.42, 10.77, 14.74], [-0.44, 7.89, 14.76], [-1.33, 5.03, 14.71], [-2.1, 2.12, 14.71], [-2.54, 10.07, 14.73], [-3.41, 7.18, 14.72], [-5.46, 9.36, 14.74], [-2.55, 3.81, 16.1], [-4.65, 5.97, 16.15], [5.41, 3.07, 16.15], [-6.72, 8.16, 16.17], [3.31, 5.25, 16.17], [2.48, 2.36, 16.16], [2.07, 10.33, 16.16], [1.22, 7.43, 16.17], [0.37, 4.54, 16.16], [-5.89, 11.07, 16.16], [-0.86, 9.6, 16.16], [-1.72, 6.7, 16.15], [-3.8, 8.88, 16.15], [-4.22, 4.29, 17.58], [-6.31, 6.47, 17.59], [3.73, 3.56, 17.59], [2.48, 8.66, 17.6], [1.63, 5.75, 17.59], [0.8, 2.85, 17.59], [0.39, 10.82, 17.59], [-0.46, 7.92, 17.59], [-1.31, 5.02, 17.58], [-7.57, 11.56, 17.58], [-2.54, 10.09, 17.59], [-3.39, 7.19, 17.59], [-5.47, 9.38, 17.59], [-2.56, 3.84, 19.02], [-4.65, 6.0, 19.03], [5.4, 3.09, 19.03], [-6.73, 8.18, 19.03], [3.3, 5.27, 19.02], [-2.97, 11.79, 19.03], [-8.81, 10.35, 19.03], [1.22, 7.45, 19.02], [0.37, 4.56, 19.01], [-5.9, 11.09, 19.03], [-0.87, 9.62, 19.03], [-1.72, 6.73, 19.02], [-3.81, 8.9, 19.03], [-3.81, 8.93, 2.2], [0.28, 1.92, 2.14], [-1.12, 4.24, 2.1], [-2.51, 6.57, 2.14], [-1.06, 8.9, 2.14], [3.02, 1.83, 2.14], [1.65, 4.22, 2.1], [0.26, 6.56, 2.1], [1.65, 8.95, 2.11], [5.73, 1.85, 2.1], [4.34, 4.2, 2.12], [2.97, 6.6, 2.1], [4.36, 8.98, 2.14], [8.43, 1.9, 2.1], [7.03, 4.21, 2.1], [5.65, 6.57, 2.15], [-2.45, 8.15, 4.37], [1.62, 1.11, 4.36], [0.26, 3.47, 4.33], [-1.1, 5.81, 4.33], [0.28, 8.15, 4.33], [4.35, 1.08, 4.34], [2.98, 3.45, 4.34], [1.61, 5.8, 4.34], [2.98, 8.17, 4.35], [7.07, 1.1, 4.33], [5.69, 3.44, 4.32], [4.32, 5.8, 4.35], [-5.19, 8.16, 4.36], [-1.1, 1.12, 4.34], [-2.46, 3.47, 4.32], [-3.84, 5.8, 4.34], [-1.08, 7.4, 6.57], [-2.46, 9.75, 6.56], [1.6, 2.69, 6.57], [0.26, 5.04, 6.58], [1.62, 7.39, 6.58], [0.26, 9.76, 6.56], [4.33, 2.7, 6.56], [2.96, 5.04, 6.58], [4.32, 7.37, 6.57], [2.97, 9.74, 6.57], [7.05, 2.68, 6.54], [5.7, 5.04, 6.55], [-3.81, 7.38, 6.56], [-5.19, 9.74, 6.56], [-1.12, 2.68, 6.55], [-2.44, 5.04, 6.54], [0.25, 6.61, 8.8], [-1.12, 9.02, 8.78], [2.95, 1.91, 8.76], [1.62, 4.25, 8.81], [2.97, 6.63, 8.8], [1.57, 8.99, 8.79], [4.35, 4.29, 8.76], [5.73, 6.62, 8.78], [4.33, 8.96, 8.77], [8.38, 1.92, 8.78], [7.1, 4.27, 8.73], [-2.43, 6.62, 8.76], [-3.82, 8.97, 8.76], [0.21, 1.88, 8.79], [-1.1, 4.21, 8.79], [1.62, 5.82, 11.17], [0.19, 8.18, 11.06], [-1.15, 10.67, 11.02], [3.06, 3.58, 11.08], [4.35, 5.95, 11.09], [2.83, 8.24, 11.11], [1.51, 10.61, 10.92], [5.77, 3.59, 10.9], [-3.7, 5.81, 10.98], [-5.17, 8.19, 11.05], [-6.67, 10.51, 11.02], [-1.07, 5.71, 11.02], [-2.45, 8.22, 11.07], [-3.87, 10.53, 11.06], [0.28, 3.43, 11.03], [5.67, 1.97, 8.74]], "top_of_the_easiest_route_A": [[-4.27, 4.31, 20.46], [-6.35, 6.48, 20.42], [3.69, 3.58, 20.42], [2.5, 8.65, 20.42], [1.63, 5.77, 20.4], [0.8, 2.9, 20.42], [0.4, 10.81, 20.46], [-0.44, 7.93, 20.42], [-1.3, 5.08, 20.42], [-7.56, 11.61, 20.46], [-2.55, 10.1, 20.45], [-3.4, 7.22, 20.45], [-5.48, 9.41, 20.45], [-2.58, 3.98, 21.91], [-4.75, 5.97, 21.91], [5.28, 3.02, 21.91], [-6.69, 8.13, 21.9], [3.24, 5.23, 21.88], [-3.04, 11.8, 21.9], [-8.69, 10.31, 21.91], [1.29, 7.44, 21.88], [0.36, 4.65, 21.88], [-5.88, 11.2, 21.91], [-0.79, 9.56, 21.91], [-1.69, 6.8, 21.9], [-3.81, 8.91, 21.89], [-5.08, 3.49, 24.31], [-6.48, 5.9, 24.12], [-8.05, 8.19, 24.1], [-9.35, 10.52, 24.31], [-2.43, 3.3, 24.31], [-3.69, 5.77, 24.18], [-5.12, 8.14, 24.12], [-6.58, 10.38, 24.18], [0.36, 3.32, 24.12], [-1.06, 5.6, 24.1], [-2.48, 8.16, 24.12], [-3.82, 10.44, 24.12], [3.12, 3.53, 24.1], [1.63, 5.77, 24.04], [0.14, 8.1, 24.12], [-1.15, 10.58, 24.18], [-2.65, 3.91, 13.28], [-4.78, 5.92, 13.27], [5.22, 3.03, 13.31], [4.13, 8.14, 13.2], [3.2, 5.23, 13.32], [2.34, 2.37, 13.3], [2.08, 10.25, 13.27], [1.08, 7.43, 13.22], [0.31, 4.61, 13.35], [-0.52, 1.75, 13.28], [-0.93, 9.57, 13.31], [-1.86, 6.71, 13.32], [-3.85, 8.89, 13.24], [-4.32, 4.29, 14.75], [4.49, 6.48, 14.74], [3.64, 3.57, 14.78], [2.42, 8.62, 14.72], [1.57, 5.78, 14.77], [0.74, 2.88, 14.78], [0.34, 10.8, 14.74], [-0.53, 7.91, 14.77], [-1.37, 5.04, 14.78], [-2.18, 2.15, 14.73], [-2.6, 10.1, 14.75], [-3.48, 7.19, 14.75], [-5.52, 9.39, 14.69], [-2.61, 3.82, 16.16], [-4.7, 6.0, 16.16], [5.35, 3.09, 16.16], [-6.78, 8.18, 16.13], [3.25, 5.28, 16.16], [2.42, 2.38, 16.17], [2.01, 10.34, 16.14], [1.17, 7.45, 16.14], [0.32, 4.56, 16.18], [-5.94, 11.08, 16.15], [-0.92, 9.62, 16.16], [-1.78, 6.72, 16.17], [-3.86, 8.9, 16.14], [-4.26, 4.31, 17.6], [-6.35, 6.49, 17.58], [3.69, 3.58, 17.6], [2.44, 8.66, 17.58], [1.6, 5.77, 17.59], [0.76, 2.86, 17.6], [0.35, 10.83, 17.6], [-0.49, 7.93, 17.59], [-1.34, 5.04, 17.6], [-7.6, 11.56, 17.59], [-2.58, 10.1, 17.6], [-3.43, 7.21, 17.59], [-5.51, 9.39, 17.58], [-2.58, 3.84, 19.04], [-4.67, 6.0, 19.03], [5.38, 3.1, 19.04], [-6.75, 8.19, 19.02], [3.28, 5.28, 19.02], [-2.99, 11.8, 19.03], [-8.83, 10.36, 19.03], [1.2, 7.46, 19.01], [0.35, 4.57, 19.02], [-5.92, 11.09, 19.03], [-0.89, 9.62, 19.03], [-1.74, 6.73, 19.03], [-3.83, 8.91, 19.03], [-3.78, 8.92, 2.21], [0.32, 1.91, 2.15], [-1.08, 4.22, 2.11], [-2.47, 6.55, 2.13], [-1.02, 8.88, 2.14], [3.06, 1.81, 2.13], [1.68, 4.21, 2.1], [0.29, 6.55, 2.1], [1.69, 8.94, 2.1], [5.77, 1.84, 2.1], [4.38, 4.17, 2.11], [3.01, 6.58, 2.1], [4.4, 8.97, 2.14], [8.47, 1.89, 2.1], [7.08, 4.2, 2.11], [5.68, 6.55, 2.15], [-2.39, 8.13, 4.36], [1.68, 1.08, 4.37], [0.33, 3.46, 4.34], [-1.03, 5.79, 4.34], [0.34, 8.13, 4.33], [4.42, 1.07, 4.33], [3.03, 3.43, 4.34], [1.68, 5.78, 4.31], [3.04, 8.12, 4.33], [7.14, 1.07, 4.32], [5.75, 3.42, 4.32], [4.37, 5.77, 4.34], [-5.12, 8.12, 4.37], [-1.02, 1.08, 4.35], [-2.39, 3.45, 4.33], [-3.77, 5.77, 4.34], [-1.0, 7.38, 6.57], [-2.38, 9.73, 6.55], [1.69, 2.66, 6.58], [0.35, 5.01, 6.6], [1.68, 7.35, 6.58], [0.34, 9.73, 6.53], [4.4, 2.68, 6.54], [3.05, 5.01, 6.59], [4.4, 7.33, 6.57], [3.06, 9.69, 6.52], [7.14, 2.65, 6.52], [5.78, 5.0, 6.55], [-3.72, 7.35, 6.56], [-5.1, 9.7, 6.56], [-1.01, 2.64, 6.54], [-2.34, 5.01, 6.55], [0.32, 6.61, 8.89], [-1.01, 8.98, 8.76], [3.07, 1.86, 8.77], [1.72, 4.2, 8.81], [3.02, 6.6, 8.82], [1.71, 8.95, 8.74], [5.76, 1.92, 8.7], [4.46, 4.27, 8.78], [5.85, 6.58, 8.81], [4.46, 8.87, 8.75], [8.53, 1.81, 8.69], [7.22, 4.24, 8.73], [-2.32, 6.62, 8.76], [-3.72, 8.91, 8.78], [0.35, 1.8, 8.82], [-0.98, 4.19, 8.77], [1.7, 5.68, 11.11], [-0.95, 10.73, 11.04], [3.23, 3.59, 11.15], [4.38, 6.03, 11.1], [2.52, 8.16, 11.2], [1.62, 10.58, 10.82], [5.92, 3.64, 10.99], [-3.54, 5.86, 11.01], [-6.6, 10.26, 11.02], [-2.26, 3.25, 10.89], [-0.92, 5.46, 11.19], [-1.14, 8.04, 11.23], [-3.62, 10.38, 11.02], [0.56, 3.22, 11.17], [-4.93, 8.11, 11.04]]}, "notes_on_the_results": {"doubts": ["For Ru in place of Ir, with one Ir vacancy, at the interface: the host can rebuild around it into a structure that is 1.39 eV lower in r²SCAN, at the relaxations' settings. That was set aside, so its forms here are only metastable, and a route through rebuilt ones might have a lower top.", "For Ru in place of Ir, with one Ir vacancy, in the perfect crystal: the final single point at its highest point in any direction is magnetic, which lowers it by 0.11 eV in r²SCAN, and it wasn't relaxed in that state."]}, "run_times": ["search for forms and paths on the learned potential PET-MAD, 16 runs (107 to 187 atoms): 2 to 4,686 s each on 8 vCPUs (AMD EPYC, Intel Xeon).", "search for forms and paths on the learned potential PET-MAD, 2 runs (186 to 188 atoms): 2,866 to 13,385 s each on 16 vCPUs (AMD EPYC, Intel Xeon).", "force constants on the learned potential PET-MAD, from which DFT's optimiser starts, 18 runs (186 to 187 atoms): 64 to 462 s each on 8 vCPUs (AMD EPYC, Intel Xeon).", "r²SCAN relaxations of forms, paths and saddles in the DFT code, 19 runs (186 to 187 atoms): 19 to 190 s each on one H100.", "r²SCAN single point, with a search for lower electronic states, in the DFT code, 12 runs (107 to 187 atoms): 45 to 141 s each on one H100.", "PBEsol stresses of the perfect crystal, for its lattice, in the DFT code (1 atoms): 5 s on 16 vCPUs (AMD EPYC).", "PBEsol single point, with a search for lower electronic states, in the DFT code, 9 runs (107 to 187 atoms): 22 to 58 s each on one H100.", "RPBE stresses of the perfect crystal, for its lattice, in the DFT code (1 atoms): 5 s on 16 vCPUs (AMD EPYC).", "RPBE single point, with a search for lower electronic states, in the DFT code, 9 runs (107 to 187 atoms): 25 to 60 s each on one H100.", "r²SCAN single point, with a search for lower electronic states, in the DFT code, 2 runs (108 to 187 atoms): 49 to 92 s each on one H200.", "PBEsol single point, with a search for lower electronic states, in the DFT code, 2 runs (108 to 187 atoms): 20 to 44 s each on one H200.", "RPBE single point, with a search for lower electronic states, in the DFT code, 2 runs (108 to 187 atoms): 27 to 47 s each on one H200.", "r²SCAN relaxations of forms, paths and saddles in the DFT code, 7 runs (107 to 108 atoms): 342 to 1,075 s each on 8 vCPUs (AMD EPYC 9755, Intel Xeon).", "r²SCAN single point, with a search for lower electronic states, in the DFT code (108 atoms): 365 s on 16 vCPUs (AMD EPYC)."]}